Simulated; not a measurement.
{"material": "amorphous SiO₂/largely crystalline HfO₂ with an oxide layer of 75% Ga and 25% Ge", "family": "dipole layers between amorphous silica and largely crystalline hafnia", "design": {"dopant": "Ge", "codopant": "Ga", "share": 75}, "added_cations_1e14_per_cm2": {"Ga": 5.44, "Ge": 1.81}, "method": "Learned potentials made this structure. NEP89 quenched the two films, and PET-MAD relaxed them, and then, with every mass set to 25 u, melted the middle of the stack at 5000 K, held it at 3200 K for 4.5 ps, cooled it to 1400 K in 9 ps and then to 100 K, and relaxed it. r²SCAN at 500 eV (PAW, Γ point, dipole correction) then relaxed it for up to 12 steps, towards 0.12 eV/Å. Atoms tagged 0 stayed where the potentials put them, and those tagged 2 moved as one body. The undoped stacks' and crystalline oxides' values were calculated beforehand in the DFT code, with the same PAW files. A threshold shift is the vacuum step of a blank, which is the same stack with a layer of HfO₂, less this stack's.", "check_against_measurements": "This method missed its check: for six elements, differences between mean shifts were 0.32 V off, where 0.25 was allowed and predicting no change gives 0.44. That supports a large change's direction, and not its size. The other quantities are unchecked. No measured shift was compared for Ga. No measured shift was compared for Ge.", "limits": "There is no silicon channel, gate metal or fixed charge, and the layer was put at the interface by hand. The potentials have no explicit long-range electrostatics. PET-MAD's energies favour large dipoles more than r²SCAN's do, so it probably exaggerates differences between layers. The slab's free faces can set its gap. The melt's height is fixed by an assumed volume for each oxide, which the added thickness mostly repeats.", "note": "This is one small glass. Its step scatters from glass to glass by 0.6 to 1.2 V, depending on the layer, so only the mean of many is a prediction. A state's shares are as the DFT code divides it among the atoms, and another division would give other shares.", "zero_of_the_shifts": "The blank only adds HfO₂ to HfO₂, which should shift nothing, yet its vacuum step lies 0.26 ± 0.05 V from that of the stack with no layer, for an unknown cause. So the zero of these shifts is unsure by about that much, and those from the blank were mostly more negative than the measured ones.", "threshold_shift_of_all_cells_V": {"mean": 0.175, "standard_error": 0.072, "cells": 128, "mean_from_the_stack_with_no_layer": 0.44}, "r2SCAN": {"vacuum_step_hafnia_less_silica_eV": -1.743, "slab_gap_eV": 3.934, "highest_filled_state_shares": {"Si": 0.0, "O": 0.95, "Hf": 0.04, "Ga": 0.0, "Ge": 0.0}, "lowest_empty_state_shares": {"Si": 0.03, "O": 0.55, "Hf": 0.09, "Ga": 0.3, "Ge": 0.03}, "threshold_shift_V": -0.11, "largest_force_left_eV_per_angstrom": 0.087, "dopants": {"Ga": {"effective_coordination_number": 3.84, "oxygen_bond_angstrom": 1.86, "share_of_its_oxygens_on_Si": 0.3, "share_of_its_oxygens_on_Hf": 0.7}, "Ge": {"effective_coordination_number": 3.95, "oxygen_bond_angstrom": 1.741, "share_of_its_oxygens_on_Si": 0.5, "share_of_its_oxygens_on_Hf": 0.38}}, "Si_O_Si_bridges": 42, "oxygens_on_one_Si": 12, "O_O_bonds": 0}, "structure_from_the_learned_potentials": {"cell_angstrom": [10.5, 10.5, 29.0], "elements": "Si Si Si O O O O O Si O O O O O O O O O Si O Si O O O Si O O O O O Si O Si O O Si Si O Si Si Si O O O Si O O O Si O O Si O Si Si O O O O O O O O Si O O O Si Si O Si Si Hf O O Hf Hf O Hf O O O O O O Hf O Hf O Hf Hf O O Hf Hf O O O O Hf O O Hf O O O O Hf Hf Hf O Hf O O O O O Hf O O O O O Hf O Hf Hf O Hf O O O Hf O Hf O O O O O Hf O O O Ga O O Ga O O O Ga O O Ga O O Ga Ge O Ga O O O Ge", "tags": "101000110010010110110100101010110101100011110110011011010001100101011000122122212221121222221212122211121121112211112121112121221111222221211121111111111111111111111", "positions_angstrom": [[7.974, 6.793, 11.146], [5.356, 6.507, 6.072], [5.567, 1.514, 9.417], [4.18, 5.397, 5.911], [1.628, 4.806, 5.839], [1.114, 8.47, 8.006], [4.823, 2.219, 10.691], [2.572, 3.362, 11.84], [8.049, 5.33, 6.283], [6.78, 2.412, 8.736], [0.061, 7.422, 14.247], [6.089, 2.103, 6.22], [2.906, 4.525, 8.135], [0.61, 3.184, 10.136], [0.042, 10.028, 6.207], [7.742, 0.281, 12.042], [6.63, 6.053, 11.657], [6.75, 5.894, 5.478], [3.138, 5.548, 9.35], [8.844, 7.032, 12.533], [1.043, 8.726, 6.414], [5.419, 7.892, 10.022], [2.514, 9.02, 5.854], [9.442, 9.755, 8.54], [0.554, 1.594, 9.819], [4.476, 9.098, 7.758], [5.686, 9.21, 12.163], [7.927, 3.803, 6.792], [2.613, 8.38, 16.114], [8.487, 1.21, 6.989], [1.309, 4.192, 11.221], [9.895, 9.635, 12.875], [0.017, 8.71, 9.164], [0.31, 4.778, 12.322], [3.513, 2.834, 6.198], [9.256, 8.255, 13.547], [9.321, 0.571, 12.21], [0.571, 7.324, 5.753], [4.574, 1.642, 6.571], [4.758, 7.742, 8.592], [4.118, 2.874, 12.006], [9.828, 0.956, 10.705], [6.236, 0.105, 9.922], [4.105, 1.787, 13.225], [0.358, 5.767, 6.192], [1.879, 0.888, 10.514], [0.658, 9.017, 10.592], [5.62, 6.753, 7.654], [9.351, 6.058, 8.718], [1.895, 5.452, 10.369], [8.52, 5.601, 10.097], [4.083, 9.208, 6.177], [4.518, 5.165, 10.139], [4.875, 4.946, 16.705], [9.804, 0.37, 7.411], [9.801, 7.367, 9.476], [4.896, 7.964, 5.452], [0.142, 5.61, 7.813], [4.504, 1.344, 8.176], [8.726, 5.085, 14.774], [4.242, 6.878, 12.123], [0.369, 1.413, 8.116], [4.37, 0.25, 5.753], [5.106, 5.565, 11.612], [9.456, 5.36, 5.457], [2.092, 9.412, 13.081], [3.315, 7.041, 8.758], [4.604, 8.289, 11.398], [6.872, 9.737, 11.158], [8.207, 6.273, 7.604], [3.06, 4.377, 6.512], [7.349, 2.369, 7.2], [3.036, 7.519, 18.043], [9.96, 5.238, 23.491], [6.463, 8.044, 23.547], [8.336, 10.254, 16.14], [1.213, 9.196, 23.116], [9.962, 10.487, 23.492], [8.21, 3.945, 23.12], [2.946, 1.031, 19.923], [1.212, 7.726, 21.725], [1.21, 5.201, 21.533], [2.96, 5.238, 23.487], [1.258, 0.904, 18.003], [10.013, 1.056, 19.91], [2.962, 1.362, 22.017], [6.458, 9.102, 19.919], [8.214, 9.194, 23.12], [6.458, 2.795, 23.548], [6.461, 1.358, 22.022], [1.211, 3.946, 23.115], [8.209, 2.474, 21.734], [6.431, 3.83, 19.473], [2.962, 6.612, 22.017], [9.862, 7.752, 18.012], [4.72, 10.451, 21.534], [5.054, 3.421, 17.235], [2.962, 8.048, 23.542], [4.717, 5.202, 21.535], [4.712, 3.945, 23.117], [1.195, 3.453, 17.816], [3.567, 5.194, 15.808], [1.235, 10.034, 19.5], [8.212, 7.725, 21.731], [6.449, 1.114, 19.782], [8.334, 0.951, 18.053], [8.211, 5.198, 21.537], [1.299, 9.125, 14.968], [8.132, 10.173, 19.558], [2.954, 2.172, 18.172], [4.714, 7.726, 21.729], [9.959, 1.359, 22.02], [2.736, 6.377, 19.85], [10.02, 6.317, 19.713], [3.052, 9.035, 19.578], [9.848, 3.739, 19.456], [8.211, 10.449, 21.537], [8.177, 4.896, 19.387], [6.461, 5.236, 23.494], [6.709, 0.864, 16.209], [9.632, 1.481, 16.107], [0.728, 3.974, 14.933], [1.21, 10.451, 21.533], [10.062, 2.134, 18.148], [9.965, 8.047, 23.543], [4.718, 10.133, 19.452], [4.715, 9.196, 23.118], [1.209, 2.474, 21.726], [1.238, 4.999, 19.352], [4.607, 0.986, 17.945], [1.481, 0.786, 14.773], [9.797, 9.039, 19.574], [6.463, 6.609, 22.021], [4.712, 2.476, 21.728], [9.961, 6.61, 22.019], [6.462, 10.486, 23.496], [2.963, 10.488, 23.486], [8.06, 3.559, 17.385], [2.96, 2.798, 23.541], [6.76, 6.434, 19.787], [6.434, 2.035, 17.842], [3.156, 3.789, 19.401], [9.962, 2.797, 23.545], [1.208, 8.342, 18.332], [1.948, 4.43, 16.282], [6.271, 5.425, 16.01], [9.69, 1.772, 13.204], [4.778, 4.71, 19.647], [3.424, 9.164, 10.776], [4.64, 5.843, 18.091], [7.928, 8.782, 17.759], [6.437, 7.776, 18.589], [2.863, 2.6, 16.134], [1.48, 5.93, 17.508], [0.108, 2.131, 14.72], [8.202, 8.888, 14.606], [4.945, 4.207, 12.479], [10.306, 5.412, 13.919], [1.958, 9.828, 11.398], [10.207, 9.123, 16.38], [3.047, 1.706, 14.617], [7.757, 8.402, 10.754], [4.89, 8.507, 17.974], [8.536, 6.077, 17.581], [7.948, 4.984, 16.282]]}, "structure_after_r2SCAN": {"cell_angstrom": [10.5, 10.5, 29.0], "elements": "Si Si Si O O O O O Si O O O O O O O O O Si O Si O O O Si O O O O O Si O Si O O Si Si O Si Si Si O O O Si O O O Si O O Si O Si Si O O O O O O O O Si O O O Si Si O Si Si Hf O O Hf Hf O Hf O O O O O O Hf O Hf O Hf Hf O O Hf Hf O O O O Hf O O Hf O O O O Hf Hf Hf O Hf O O O O O Hf O O O O O Hf O Hf Hf O Hf O O O Hf O Hf O O O O O Hf O O O Ga O O Ga O O O Ga O O Ga O O Ga Ge O Ga O O O Ge", "tags": "101000110010010110110100101010110101100011110110011011010001100101011000122122212221121222221212122211121121112211112121112121221111222221211121111111111111111111111", "positions_angstrom": [[7.993, 6.825, 11.093], [5.356, 6.507, 6.072], [5.568, 1.528, 9.396], [4.18, 5.397, 5.911], [1.628, 4.806, 5.839], [1.114, 8.47, 8.006], [4.838, 2.308, 10.612], [2.58, 3.367, 11.852], [8.049, 5.33, 6.283], [6.78, 2.412, 8.736], [0.124, 7.544, 14.111], [6.089, 2.103, 6.22], [2.906, 4.525, 8.135], [0.676, 3.217, 10.046], [0.042, 10.028, 6.207], [7.772, 0.312, 11.967], [6.664, 6.117, 11.685], [6.75, 5.894, 5.478], [3.189, 5.547, 9.336], [8.971, 7.094, 12.405], [1.043, 8.726, 6.414], [5.46, 7.878, 10.003], [2.514, 9.02, 5.854], [9.442, 9.755, 8.54], [0.596, 1.634, 9.756], [4.476, 9.098, 7.758], [5.689, 9.248, 12.129], [7.927, 3.803, 6.792], [2.71, 8.605, 15.84], [8.487, 1.21, 6.989], [1.348, 4.204, 11.155], [9.973, 9.754, 12.805], [0.017, 8.71, 9.164], [0.258, 4.786, 12.152], [3.513, 2.834, 6.198], [9.308, 8.352, 13.417], [9.34, 0.652, 12.103], [0.571, 7.324, 5.753], [4.574, 1.642, 6.571], [4.758, 7.742, 8.592], [4.162, 2.928, 11.942], [9.864, 0.988, 10.607], [6.213, 0.117, 9.899], [4.242, 1.785, 13.089], [0.358, 5.767, 6.192], [1.932, 0.936, 10.414], [0.69, 9.037, 10.567], [5.62, 6.753, 7.654], [9.351, 6.058, 8.718], [1.968, 5.474, 10.372], [8.502, 5.595, 10.073], [4.083, 9.208, 6.177], [4.583, 5.194, 10.11], [4.896, 5.16, 16.375], [9.804, 0.37, 7.411], [9.8, 7.366, 9.491], [4.896, 7.964, 5.452], [0.142, 5.61, 7.813], [4.504, 1.344, 8.176], [8.699, 5.24, 14.442], [4.245, 6.921, 12.087], [0.369, 1.413, 8.116], [4.37, 0.25, 5.753], [5.139, 5.621, 11.592], [9.456, 5.36, 5.457], [2.236, 9.499, 12.914], [3.315, 7.041, 8.758], [4.622, 8.321, 11.353], [6.874, 9.766, 11.123], [8.207, 6.273, 7.604], [3.06, 4.377, 6.512], [7.349, 2.369, 7.2], [3.115, 7.754, 17.716], [10.043, 5.47, 23.125], [6.546, 8.277, 23.181], [8.388, 10.47, 15.824], [1.296, 9.428, 22.75], [10.045, 10.72, 23.126], [8.294, 4.177, 22.754], [3.042, 1.257, 19.565], [1.295, 7.958, 21.359], [1.293, 5.434, 21.167], [3.043, 5.47, 23.121], [1.356, 1.127, 17.65], [10.098, 1.271, 19.553], [3.045, 1.594, 21.651], [6.528, 9.321, 19.588], [8.297, 9.427, 22.754], [6.542, 3.027, 23.182], [6.544, 1.591, 21.656], [1.294, 4.178, 22.749], [8.292, 2.706, 21.368], [6.494, 4.063, 19.135], [3.045, 6.844, 21.651], [9.944, 7.961, 17.69], [4.803, 10.683, 21.168], [5.065, 3.639, 16.93], [3.046, 8.28, 23.176], [4.8, 5.434, 21.169], [4.795, 4.178, 22.751], [1.28, 3.676, 17.512], [3.587, 5.416, 15.49], [1.309, 10.259, 19.14], [8.295, 7.957, 21.365], [6.513, 1.337, 19.417], [8.393, 1.169, 17.722], [8.294, 5.431, 21.171], [1.356, 9.297, 14.726], [8.196, 10.378, 19.207], [3.054, 2.413, 17.835], [4.797, 7.958, 21.363], [10.042, 1.592, 21.654], [2.806, 6.598, 19.503], [10.087, 6.547, 19.368], [3.131, 9.262, 19.231], [9.901, 3.964, 19.094], [8.294, 10.682, 21.171], [8.236, 5.11, 19.031], [6.544, 5.468, 23.128], [6.791, 1.104, 15.848], [9.705, 1.704, 15.833], [0.716, 4.18, 14.704], [1.293, 10.683, 21.167], [10.15, 2.34, 17.806], [10.048, 8.279, 23.177], [4.793, 10.357, 19.092], [4.798, 9.428, 22.752], [1.292, 2.707, 21.36], [1.3, 5.23, 19.01], [4.676, 1.19, 17.566], [1.487, 0.945, 14.482], [9.871, 9.264, 19.231], [6.546, 6.841, 21.655], [4.795, 2.708, 21.362], [10.044, 6.843, 21.653], [6.545, 10.718, 23.13], [3.046, 10.72, 23.12], [8.066, 3.779, 17.041], [3.043, 3.03, 23.175], [6.836, 6.664, 19.43], [6.5, 2.252, 17.478], [3.225, 4.02, 19.078], [10.045, 3.029, 23.178], [1.279, 8.565, 18.006], [1.982, 4.654, 15.97], [6.28, 5.632, 15.668], [9.652, 1.901, 13.04], [4.847, 4.931, 19.296], [3.488, 9.186, 10.627], [4.691, 6.07, 17.754], [7.994, 8.997, 17.432], [6.511, 8.004, 18.242], [2.892, 2.807, 15.802], [1.502, 6.168, 17.173], [0.174, 2.354, 14.452], [8.194, 8.951, 14.411], [4.951, 4.266, 12.454], [10.294, 5.597, 13.667], [2.038, 9.876, 11.243], [10.259, 9.379, 16.09], [3.095, 1.76, 14.401], [7.765, 8.439, 10.72], [4.972, 8.736, 17.63], [8.589, 6.295, 17.223], [7.947, 5.198, 15.954]]}, "run_times": ["melt and quench of 2 cells with the learned potential PET-MAD, 64 runs (165 atoms): 2,608 to 5,691 s each on 4 vCPUs (AMD EPYC, Intel Xeon).", "r²SCAN relaxation, 128 runs (165 atoms): 103 to 816 s each on 16 vCPUs (AMD EPYC, Intel Xeon).", "HSE06 single point, 4 runs (165 atoms): 396 to 759 s each on 16 vCPUs (AMD EPYC)."]}